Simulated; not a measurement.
{"formula": "K2BiSbS4", "space_group": "P2/m", "property": "Bader charges", "method": {"name": "r²SCAN+rVV10, with Bader's analysis of the density", "program": "our DFT code", "known_error": "In our tests on over 100 crystals, our DFT code's and VASP's mean charges of an element differed by 0.01 e in the median, and by about 0.3 e at most, in perchlorates, where our DFT code's match a calculation with all the electrons."}, "notes": ["A Bader charge is not an oxidation state: in a salt it's usually smaller, and in an alloy it also counts how the atoms share the space.", "Our own script averages the atoms' charges, and gives any maximum of the density on a bond between two like atoms of a non-metal or metalloid to those atoms.", "The values leave out spin–orbit coupling.", "The remaining notes are on the crystal's structure and ground state.", "Without spin–orbit coupling, the gap in r²SCAN+rVV10 of a compound of Pb, Bi or Po can be far wider than the real one, as it is in PbTe and Bi₂Te₃.", "With spin–orbit coupling a gap in r²SCAN+rVV10 is usually too narrow, so it needn't be nearer the real one than the gap without."], "values": {"mean_charges_e": {"K": 0.8, "Bi": 1.38, "Sb": 1.3, "S": -1.07}, "mean_basin_volumes_Å3": {"K": 20.8, "Bi": 22.0, "Sb": 20.7, "S": 31.4}}, "structure": {"cell": {"a": 7.036, "b": 4.063, "c": 7.709, "beta": 107.74}, "sites": [["K", "1a", 0, 0, 0], ["K", "1e", 0.5, 0.5, 0], ["Bi", "1f", 0, 0.5, 0.5], ["Sb", "1g", 0.5, 0, 0.5], ["S", "2m", 0.2429, 0, 0.7129], ["S", "2n", 0.2683, 0.5, 0.2897]], "relaxed_in": "r²SCAN+rVV10", "starting_structure": "a calculated one from the Alexandria database"}, "ground_state": {"method": "r²SCAN+rVV10", "program": "our DFT code", "energy_above_hull_meV_per_atom": 33, "magnetic_order": "none"}, "run_times": {"this_property": ["Our DFT code, r²SCAN+rVV10 single point with Bader charges (8 atoms, 200 k-points): 19 s on 4 vCPUs (Intel Xeon)."]}}